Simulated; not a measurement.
{"formula": "CaZn2IrO6", "space_group": "C2/c", "property": "band gap", "method": {"name": "HSE06, without phonons or spin–orbit coupling", "program": "dft", "known_error": "In our one test on a magnet of a 4d or 5d metal HSE06's gap was about 2 eV wider than the measured one, and in 44 magnetic insulators of 3d metals it missed by 0.7 eV on average."}, "notes": ["HSE06's band edges were sought on its k-mesh, at points where the ground state's bands lie at or near their edges, and where its own levels pointed to a narrower gap. So a place that symmetry doesn't fix is usually taken from those bands, and is only rough.", "Spin–orbit coupling, which is left out, may change this gap.", "Coordinates of k are in the reciprocal axes of the conventional cell.", "The remaining notes are on the crystal's structure and ground state.", "The magnetic orders were compared without spin–orbit coupling, which is strong on Ir, and can change which is lowest.", "r²SCAN can choose the wrong magnetic order, or give one to a crystal that really has none."], "caution": "Some of these results are doubtful; see the notes after them.", "values": {"band_gap_eV": 1.67, "gap_type": "indirect", "valence_top_at": "zone-boundary point k = (1, 0, −0.5)", "conduction_bottom_at": "Γ", "least_direct_gap_eV": 1.88, "least_direct_gap_at": "near k = (0.26, 0.66, 0.44)", "band_gap_with_spin_orbit_eV": null}, "structure": {"cell": {"a": 9.416, "b": 9.428, "c": 5.55, "beta": 96.28}, "sites": [["Ca", "4e", 0, 0.0906, 0.25], ["Zn", "8f", 0.1778, 0.4075, 0.3015], ["Ir", "4e", 0, 0.7277, 0.25], ["O", "8f", 0.1039, 0.2707, 0.0624], ["O", "8f", 0.1164, 0.1156, 0.6375], ["O", "8f", 0.1275, 0.4122, 0.6369]], "relaxed_in": "r²SCAN", "starting_structure": "a calculated one from the Alexandria database"}, "ground_state": {"method": "r²SCAN", "program": "dft", "energy_above_hull_meV_per_atom": 56, "band_gap_eV": 0.46, "band_gap_with_spin_orbit_eV": 0.42, "magnetic_order": "antiferromagnetic"}, "notes_on_the_results": {"notes": ["HSE06 can hold up moments and open a false gap in a compound of a 4d or 5d metal that is really a metal, as many ruthenates and molybdates are.", "HSE06 with spin–orbit coupling isn't set up here for magnets. The change that the coupling makes in r²SCAN would leave a gap of 1.62 eV, but what it does to this partly filled shell there needn't hold in HSE06."]}, "run_times": {"this_property": ["HSE06 single point with band energies (20 atoms, 32 k-points, bands at 1 k-point, spin-polarised): 56 s on 16 vCPUs (AMD EPYC)."]}}